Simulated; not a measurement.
{"formula": "AuSb2", "space_group": "Cmcm", "property": "Mössbauer parameters", "of": {"nucleus": "121Sb"}, "method": {"name": "r²SCAN+rVV10", "program": "dft", "known_error": "In our tests its isomer shifts missed 16 measured ones by 0.5 mm/s on average, and its quadrupole couplings missed 83 measured ones of various elements, three of them Sb's, by 10% in the median."}, "notes": ["The parameters are for atoms at rest. Velocities are for the γ ray of 37.13 keV. The coupling is eQVzz, for the ground level's tabulated quadrupole moment Q of −543 mb (Stone, IAEA, INDC(NDS)-0833, 2021). A site's number counts its element's sites in the structure's order.", "The isomer shift is against InSb, from the density at the nucleus by a straight line that is fitted to the measured shifts of 16 sites. In our tests that line put InSb itself at +0.47 mm/s, and not at zero. How well it ranks similar crystals hasn't been tested.", "Spin–orbit coupling is left out, which can move the gradients at and beside Au and Sb. In our tests it moved some heavy elements' by next to nothing, and Bi's in Bi₂Se₃ by over half."], "caution": "The crystal's structure or ground state is in some doubt; see the notes after the results.", "structure": {"cell": {"a": 4.106, "b": 12.387, "c": 5.813}, "sites": [["Au", "4c", 0, 0.1686, 0.25], ["Sb", "4c", 0, 0.5219, 0.25], ["Sb", "4c", 0, 0.8189, 0.25]], "relaxed_in": "r²SCAN+rVV10", "starting_structure": "a calculated one from the Alexandria database"}, "values": {"sites": {"Sb1": {"isomer_shift_mm_per_s": -1.81, "quadrupole_coupling_mm_per_s": -2.35, "Vzz_1e21_V_per_m2": 5.36, "asymmetry": 0.42, "Vzz_axis": "along c (towards a neighbouring Sb)"}, "Sb2": {"isomer_shift_mm_per_s": -2.39, "quadrupole_coupling_mm_per_s": 3.0, "Vzz_1e21_V_per_m2": -6.84, "asymmetry": 0.7, "Vzz_axis": "along a"}}, "mean_isomer_shift_mm_per_s": -2.1}, "ground_state": {"method": "r²SCAN+rVV10", "program": "dft", "energy_above_hull_meV_per_atom": 42, "magnetic_order": "none"}, "notes_on_the_results": {"notes": ["By Löwdin's projections, Sb1's valence shell holds 1.77 s and 3.30 p electrons, of which the p orbital along the axis of Vzz holds 1.01 electrons, and the two across it 1.15 each on average; Sb2's valence shell holds 1.85 s and 3.34 p electrons, of which the p orbital along the axis of Vzz holds 1.15 electrons, and the two across it 1.10 each on average. These counts move charge from anions to cations, so they compare only between sites with like neighbours, and to about 0.03 electron. In our tests an imbalance of under 0.2 electron followed the gradient poorly. In a few test crystals an s electron was worth about −19 mm/s of shift, and a p electron +1.", "The remaining notes are on the crystal's structure and ground state.", "The crystal lies 42 meV per atom above another structure of this formula, a measured one (COD 9016730) in space group Pa-3."]}, "run_times": {"this_property": ["r²SCAN+rVV10 single point with electric field gradients, 2 runs (6 atoms): 5 s (1,280 k-points) and 20 s (2,700 k-points) on 16 vCPUs.", "r²SCAN+rVV10 single point (6 atoms, 576 k-points): 35 s on 4 vCPUs (Intel Xeon).", "Together these used 9.0 vCPU-minutes."]}}